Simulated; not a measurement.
{"formula": "C9H10N2O4S", "space_group": "P2_1", "property": "orbital make-up of the electronic states", "method": {"name": "r²SCAN+rVV10, with Löwdin's projections of the states", "program": "our DFT code", "known_error": "In our tests on 61 crystals, our DFT code and VASP agreed within 0.05 eV on a centre and 1 point on a share nine times in ten, but another choice of orbitals often changes a share by 10 to 60% of itself, and typically moves a centre by 0.1 eV, or by 0.3 for an early metal's d and 0.7 for a metal's p."}, "notes": ["Our DFT code projects the states on free atoms' orbitals, made orthogonal by Löwdin's method, and our own script averages over energy, so counts and shares are approximate.", "A shell's centre is the mean energy of the middle 80% of its filled states, over all its element's atoms, and its marks are the means around their 10% and 90% points. Its count includes its share of the bonds, so a formally empty shell has one too.", "What a shell has below the lowest energy that is counted, as in the 2s bands of N, O and F, is left out, so its count can be short.", "Energies are from the valence-band top, and states are counted down to −12 eV. A shell may have gaps between its marks, so its centre is a mean and needn't be a level. Weight in a distant band can pull a mark far out, and the centre too.", "The shares of the highest filled and the lowest empty state are means over any states that are degenerate with them. Those within 0.3 eV can differ, since a flatter band nearby can outweigh that state.", "The rest of the states lies in shells that aren't named, such as most elements' outer s, or in no orbital, as between the atoms.", "The remaining notes are on the crystal's structure and ground state.", "In a crystal of molecules, the gap in r²SCAN+rVV10 was typically 35 to 45% narrower than by G₀W₀ in our tests."], "structure": {"cell": {"a": 8.744, "b": 4.709, "c": 11.812, "beta": 91.22}, "sites": [["C", "2a", 0.037, -0.0046, 0.3766], ["C", "2a", 0.1049, 0.6678, 0.6579], ["C", "2a", 0.1627, 0.4903, 0.0475], ["C", "2a", 0.1743, 0.5, 0.8315], ["C", "2a", 0.2214, 0.5832, 0.9475], ["C", "2a", 0.2296, 0.6291, 0.1428], ["C", "2a", 0.2578, 0.5046, 0.6487], ["C", "2a", 0.3381, 0.8236, 0.1133], ["C", "2a", 0.3721, 0.693, 0.5902], ["H", "2a", 0.0749, 0.3291, 0.0523], ["H", "2a", 0.1046, 0.8697, 0.6133], ["H", "2a", 0.1007, 0.3107, 0.8321], ["H", "2a", 0.158, 0.3654, 0.3943], ["H", "2a", 0.197, 0.5894, 0.2291], ["H", "2a", 0.2619, 0.0467, 0.4134], ["H", "2a", 0.2424, 0.3087, 0.6002], ["H", "2a", 0.4088, 0.955, 0.1678], ["H", "2a", 0.4592, 0.8356, 0.7406], ["H", "2a", 0.4643, 0.4894, 0.3822], ["O", "2a", 0.0337, 0.7339, 0.3825], ["O", "2a", 0.0979, 0.7301, 0.7759], ["O", "2a", 0.3038, 0.4472, 0.7625], ["O", "2a", 0.3674, 0.7108, 0.4852], ["N", "2a", 0.1636, 0.1501, 0.3923], ["N", "2a", 0.4669, 0.8443, 0.6556], ["S", "2a", 0.3581, 0.8415, 0.9697]], "relaxed_in": "r²SCAN+rVV10", "starting_structure": "a measured one from the Crystallography Open Database"}, "values": {"filled_shells": {"C 2p": {"electrons_per_atom": 2.5, "centre_eV": -5.11, "lower_mark_eV": -9.0, "upper_mark_eV": -0.8}, "H 1s": {"electrons_per_atom": 0.6, "centre_eV": -6.5, "lower_mark_eV": -9.6, "upper_mark_eV": -2.7}, "O 2p": {"electrons_per_atom": 4.5, "centre_eV": -3.57, "lower_mark_eV": -7.9, "upper_mark_eV": -0.7}, "N 2p": {"electrons_per_atom": 4.1, "centre_eV": -5.62, "lower_mark_eV": -9.6, "upper_mark_eV": -1.2}, "S 3p": {"electrons_per_atom": 3.8, "centre_eV": -2.98, "lower_mark_eV": -7.0, "upper_mark_eV": -0.5}}, "shares_within_0.3_eV_of_the_valence_band_top_percent": {"C 2p": 70, "O 2p": 18, "S 3p": 7, "N 2p": 1, "H 1s": 1, "the rest": 2}, "shares_within_0.3_eV_of_the_conduction_band_bottom_percent": {"C 2p": 70, "S 3p": 16, "O 2p": 4, "N 2p": 1, "H 1s": 1, "the rest": 8}, "shares_of_the_highest_filled_state_percent": {"C 2p": 73, "S 3p": 16, "O 2p": 7, "H 1s": 1, "the rest": 2}, "shares_of_the_lowest_empty_state_percent": {"C 2p": 68, "S 3p": 17, "O 2p": 4, "N 2p": 2, "H 1s": 1, "the rest": 9}}, "ground_state": {"method": "r²SCAN+rVV10", "program": "our DFT code", "energy_above_hull_meV_per_atom": 226, "magnetic_order": "none"}, "notes_on_the_results": {"notes": ["The remaining notes are on the crystal's structure and ground state.", "Its volume ends 6% smaller than in the measured structure from which it began. The calculation leaves out thermal and zero-point expansion."]}, "run_times": {"this_property": ["Our DFT code, r²SCAN+rVV10 single point with density of states (52 atoms, 54 k-points, 420-point k-mesh for the density of states): 3.4 min on 16 vCPUs (Intel Xeon)."]}}